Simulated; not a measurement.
{"formula": "MgZnO2", "space_group": "Pmc2_1", "property": "point defect", "of": {"defect": "Cl on O's site", "site": ["O", "2a", 0, 0.1638, 0.6163]}, "method": {"name": "HSE06 supercell at one k-point, with the atoms relaxed from where r²SCAN left them after a search in PBEsol, and corrected for its size, with r²SCAN's changes of energy in a larger supercell of 160 atoms", "program": "VASP 6.6.1, with our DFT code for the band gap and the permittivities, and pydefect 0.10.1 for the correction", "known_error": "Twenty donors' levels were 0.13 eV from measured ones on average, but the eight deeper than 0.1 eV were 0.3 off and the worst 1.2; those tests had no larger supercell and no relaxation in the hybrid."}, "notes": ["A DX centre isn't ruled out, since the search has missed that deep state of charge −1 in other such donors. Only the nearest neighbours are listed, so longer bonds may be left out. An element's sites are numbered in the order in which the structure lists them.", "The remaining notes are on the crystal's structure and ground state.", "The gap in r²SCAN is typically 20 to 30% too narrow, by our tests."], "caution": "Some of these results are doubtful; see the notes after them.", "values": {"host_band_gap_eV": 3.86, "stable_charges": [1, 0], "transition_levels": [{"charges": "+1/0", "above_valence_band_eV": 3.77, "below_conduction_band_eV": 0.08, "kind": "shallow donor"}]}, "structure": {"cell": {"a": 3.265, "b": 5.614, "c": 5.153}, "sites": [["Mg", "2a", 0, 0.1706, 0], ["Zn", "2b", 0.5, 0.3329, 0.5002], ["O", "2a", 0, 0.1638, 0.6163], ["O", "2b", 0.5, 0.3324, 0.1146]], "relaxed_in": "r²SCAN", "starting_structure": "an ordered model of a disordered alloy, made by putting other elements into a structure from the Materials Project or the Crystallography Open Database and relaxing it with the learned potential PET-OMat"}, "ground_state": {"method": "r²SCAN", "program": "our DFT code", "energy_above_hull_meV_per_atom": 51, "magnetic_order": "none"}, "notes_on_the_results": {"notes": ["Charges from +1 to −1 were calculated, in a supercell of 64 atoms whose images lie 10.0 Å apart. There, at one mean-value k-point, away from Γ, VASP relaxed 20 defect structures with PBEsol, and then, with r²SCAN, the best at each charge that the defect held. A relaxation stops, often at its first step in the second functional, once it is predicted to gain under 4 meV more in the first or 8 meV in the second, and that gain is counted. One that runs out of steps may have up to 50 meV left. The size correction (after Kumagai and Oba) uses a static permittivity of 6.5 to 7.7 by axis. Each of two sites of O had its own search through the charges. The numbers here are for the site O1, on which the defect costs least in r²SCAN, to within 0.05 eV, at a charge of +1.", "VASP then relaxed the perfect cell and two of the defect's structures in HSE06, on the same lattice. The perfect cell's atoms moved by up to 0.01 Å, which gained 0.00 eV, and the defect's structures were given the same moves beforehand. The valence-band top is the perfect cell's highest level, moved by r²SCAN's step from its k-point to the true top, and the gap of 3.9 eV is HSE06's by our DFT code.", "With r²SCAN, VASP also relaxed the states that are stable or nearly so in a larger supercell, of 160 atoms whose images lie 13.1 Å apart, and corrected them likewise. That changed their energies by −0.06 eV at +1. HSE06 wasn't run in that cell, and its energies at those charges are given the same changes.", "As the Fermi level rises through the gap, the defect's charge goes from +1 to 0. (+1/0) is shallow: no deeper state of its electron was found, and a hydrogen-like model with a calculated band mass of 0.3 free-electron masses binds it by roughly 0.084 eV. No negative state was found to be stable in the gap.", "Counting from the valence-band top, the study from r²SCAN's energies, in the same gap, has (+1/0) shallow, about 0.084 eV from the conduction-band bottom by a hydrogen-like model.", "At a charge of +1, it has 2 Mg at 2.37 to 2.49 Å and 2 Zn at 2.37 Å, where O had 2 Mg at 1.97 Å and 2 Zn at 1.98 Å.", "In HSE06 some of the charge is in a band at a charge of 0, so that state is left out.", "The defect's own relaxation in HSE06 gained 0.00 eV at +1.", "The levels on the other site are only for information, and are from r²SCAN's energies in the first supercell, counted from HSE06's valence-band top. On O2 it costs 0.28 eV more in mid-gap, and has (+1/0) shallow, about 0.084 eV from the conduction-band bottom by a hydrogen-like model.", "These further numbers aren't settled. A state at a charge of 0 isn't counted, since some of the charge is in a band. If it is counted, then by HSE06's own states, at +1 and 0, (+1/0) lies 0.50 eV inside the conduction band. The energy of so spread an electron depends on the cell. At its one k-point, the perfect crystal's lowest empty level lies 0.86 eV above the conduction-band bottom, and the electron gains up to 0.17 eV by exchange with itself.", "A shallow level's depth isn't the hybrid's own, since the model takes its mass and permittivity from the study in r²SCAN. HSE06 often makes so wide a gap too narrow, by a few tenths of an eV or, in the widest, by over 2 eV, so levels may lie further from one edge or both than is given, and one just inside the true gap may be missed.", "Another form of this crystal is 1 meV per atom lower, so this one may be unstable to a distortion that this supercell can't hold."]}, "run_times": {"this_property": ["Our DFT code, r²SCAN single point (8 atoms, 90 k-points): 12 s on 4 vCPUs (Intel Xeon).", "Our DFT code, HSE06 single point with band energies (8 atoms, 108 k-points, bands at 4 k-points): 38 s on 16 vCPUs (AMD EPYC).", "Our DFT code, r²SCAN single point with band energies (8 atoms, 250 k-points, bands at 4 k-points): 14 s on 4 vCPUs (Intel Xeon).", "Our DFT code, r²SCAN DFPT Γ-point phonons, permittivity and Born charges with their ground state (8 atoms, 160 k-points, further k-points of its own for the field's response): 16 s on 16 vCPUs (AMD EPYC).", "pydefect, finite-size charge corrections, 20 runs: 2 to 4 s each on 4 vCPUs (AMD EPYC), summing to 52 s.", "Its runs, timed or not, include those on the perfect crystal, and the semilocal search for the defect's structures."]}}